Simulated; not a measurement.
{"material": "amorphous Y₀.₉Ti₀.₁O₀.₉₄N₀.₄ on monolayer WSe₂", "family": "amorphous insulators on monolayer channels", "design": {"channel": "WSe2", "host": "Y", "guest": "Ti", "share": 0.1, "nitrogen": 0.3}, "what": "one cell of amorphous Y₀.₉Ti₀.₁O₀.₉₄N₀.₄", "formula": "Ti4Y39N17O41", "method": "Quenched from the melt with the learned potential PET-MAD, which also gave the vibrations, and relaxed with its cell in r²SCAN (our DFT code). The gap with vibrations is from one snapshot, so its difference from the gap at rest is noisy. A gap is at Γ. It passes over one filled level for every 20 anions, and up to as many empty ones that are spread over fewer than ten atoms. The optical permittivity is from r²SCAN in VASP.", "check_against_measurements": {"summary": "This method failed its check, against 20 barriers for holes by photoemission on MoS₂ and WS₂ of one or more layers. A change of insulator was 1.31 eV off (root mean square), where 0.5 was allowed and predicting no change gives 1.28. The values were 1.0 eV off, and the worst, one each of TiO₂ and ZnO, 2.5 eV. Three changes of channel on silica were 0.95 eV off, against 0.57. Six conduction edges by internal photoemission were from 0.4 eV too low to 1.4 eV too high. These figures are from before hydrogen was tethered to the anions in the melt. The channel's gap, which the barrier for electrons subtracts, is unchecked, as are the density, the permittivity and the bonds.", "properties": {}}, "caveats": ["By our own rule, a cell is partly crystallised if its cations' strongest Bragg peak is over half a perfect crystal's. Glassy ones have 0.15 to 0.4 of it, and some lie between.", "The hybrid's gaps of these glasses can miss those of real films by about 2 eV either way. Silica's is 9.9 eV against a measured 8.9 (Afanas'ev and Stesmans, 2000)."], "quench_ps": 13.8, "partly_crystallised": false, "density_g_cm3": 5.037, "optical_permittivity_zz": 4.86, "gap_ev": {"r2scan": 3.123, "hse06": 3.919, "dielectric_dependent_pbe0": 4.307, "dielectric_dependent_pbe0_with_vibrations": 4.244}, "cations": {"Ti": {"anions_around": 4.25, "median_bond_angstrom": 1.913}, "Y": {"anions_around": 6.0, "median_bond_angstrom": 2.312}}, "largest_force_left_ev_angstrom": 0.052, "structure_from_learned_potential": {"lattice_angstrom": [[11.498, 0.0, 0.0], [0.0, 11.498, 0.0], [0.0, 0.0, 11.498]], "sites_fractional": [["Ti", 0.9269, 0.5474, 0.4105], ["Y", 0.9171, 0.7398, 0.6299], ["Y", 0.1141, 0.3322, 0.3402], ["N", 0.0229, 0.6695, 0.4694], ["Y", 0.6752, 0.4049, 0.3008], ["O", 0.5578, 0.4458, 0.1267], ["N", 0.0921, 0.969, 0.203], ["Y", 0.6413, 0.8185, 0.7119], ["O", 0.1871, 0.3656, 0.6948], ["Y", 0.3881, 0.3649, 0.1904], ["O", 0.794, 0.7994, 0.0324], ["Y", 0.1989, 0.5453, 0.0293], ["Y", 0.9373, 0.3762, 0.1145], ["N", 0.9623, 0.5071, 0.2573], ["N", 0.815, 0.4005, 0.7292], ["Y", 0.2683, 0.2221, 0.6069], ["O", 0.5203, 0.7739, 0.8535], ["Y", 0.7019, 0.1286, 0.0315], ["Ti", 0.421, 0.9889, 0.5265], ["Y", 0.6875, 0.8891, 0.1812], ["Y", 0.6525, 0.6742, 0.9648], ["Y", 0.6824, 0.7058, 0.436], ["O", 0.2716, 0.6711, 0.163], ["O", 0.5056, 0.3338, 0.3425], ["O", 0.5507, 0.0674, 0.1257], ["O", 0.0479, 0.7342, 0.2174], ["O", 0.0595, 0.9062, 0.9403], ["Y", 0.1157, 0.736, 0.8268], ["Y", 0.7883, 0.2146, 0.7887], ["O", 0.8821, 0.1098, 0.928], ["Y", 0.2182, 0.0446, 0.3249], ["Y", 0.4658, 0.3623, 0.8635], ["Y", 0.6674, 0.5311, 0.6934], ["O", 0.3023, 0.9608, 0.6352], ["Y", 0.5094, 0.1147, 0.3115], ["N", 0.7239, 0.2535, 0.421], ["Y", 0.5221, 0.08, 0.766], ["Y", 0.1927, 0.2959, 0.87], ["O", 0.0224, 0.6041, 0.7291], ["Y", 0.554, 0.2914, 0.533], ["O", 0.2479, 0.4692, 0.4408], ["N", 0.276, 0.6509, 0.6513], ["Y", 0.1599, 0.8263, 0.0924], ["O", 0.2924, 0.7137, 0.4053], ["O", 0.6906, 0.9937, 0.8378], ["N", 0.7513, 0.2923, 0.1445], ["O", 0.2103, 0.4387, 0.1954], ["Y", 0.4069, 0.5867, 0.5055], ["Y", 0.2041, 0.8056, 0.5509], ["O", 0.5238, 0.6517, 0.3562], ["N", 0.7688, 0.5285, 0.4664], ["N", 0.2872, 0.7503, 0.9256], ["Y", 0.9114, 0.5193, 0.8556], ["Y", 0.0319, 0.0514, 0.5752], ["Y", 0.8509, 0.3305, 0.5512], ["O", 0.6641, 0.0035, 0.3451], ["O", 0.3662, 0.2923, 0.0136], ["Y", 0.1667, 0.6087, 0.3099], ["Y", 0.3922, 0.6339, 0.8016], ["N", 0.3974, 0.9492, 0.3717], ["N", 0.0053, 0.2284, 0.2164], ["O", 0.3047, 0.4802, 0.8882], ["O", 0.1858, 0.1235, 0.9652], ["N", 0.4307, 0.1477, 0.51], ["O", 0.5634, 0.5311, 0.86], ["O", 0.8768, 0.1508, 0.6284], ["O", 0.1491, 0.1799, 0.4582], ["Y", 0.1387, 0.5158, 0.6015], ["N", 0.7779, 0.6919, 0.7844], ["Y", 0.4089, 0.777, 0.2563], ["Ti", 0.421, 0.8396, 0.9815], ["O", 0.7681, 0.8438, 0.5587], ["Y", 0.0245, 0.088, 0.0732], ["N", 0.0514, 0.87, 0.693], ["Y", 0.9778, 0.8721, 0.3315], ["O", 0.3322, 0.9139, 0.1117], ["O", 0.8245, 0.0225, 0.1422], ["O", 0.798, 0.7635, 0.2829], ["Y", 0.8656, 0.9139, 0.8977], ["O", 0.5672, 0.6785, 0.6026], ["O", 0.0554, 0.4004, 0.9573], ["Y", 0.2044, 0.9945, 0.8174], ["O", 0.335, 0.1795, 0.2326], ["O", 0.0393, 0.6483, 0.9849], ["O", 0.4025, 0.9903, 0.8968], ["N", 0.794, 0.5155, 0.0245], ["Y", 0.3626, 0.103, 0.0531], ["O", 0.1403, 0.1357, 0.7193], ["N", 0.5366, 0.7851, 0.0927], ["Ti", 0.6781, 0.3932, 0.0338], ["O", 0.4977, 0.4433, 0.6312], ["O", 0.5592, 0.9625, 0.613], ["Y", 0.8378, 0.1494, 0.2887], ["O", 0.0036, 0.4158, 0.481], ["O", 0.6457, 0.1842, 0.6617], ["N", 0.6362, 0.2736, 0.9188], ["Y", 0.897, 0.6623, 0.134], ["O", 0.1165, 0.9345, 0.4456], ["O", 0.3817, 0.2168, 0.7722], ["Y", 0.7311, 0.0425, 0.5255], ["O", 0.8986, 0.0283, 0.4257]]}, "structure_after_r2scan": {"lattice_angstrom": [[11.291, 0.222, 0.088], [0.222, 11.533, -0.398], [0.088, -0.398, 11.546]], "sites_fractional": [["Ti", 0.9289, 0.5424, 0.4208], ["Y", 0.9171, 0.7262, 0.6296], ["Y", 0.1375, 0.2967, 0.3306], ["N", 0.0422, 0.6558, 0.469], ["Y", 0.6855, 0.429, 0.3073], ["O", 0.5324, 0.4472, 0.1062], ["N", 0.0799, 0.9591, 0.2028], ["Y", 0.6394, 0.8275, 0.7178], ["O", 0.1696, 0.349, 0.6788], ["Y", 0.3829, 0.3868, 0.2192], ["O", 0.7861, 0.8046, 0.041], ["Y", 0.1916, 0.5182, 0.0299], ["Y", 0.9436, 0.3823, 0.1315], ["N", 0.8699, 0.5212, 0.2704], ["N", 0.824, 0.3957, 0.7315], ["Y", 0.27, 0.1963, 0.6082], ["O", 0.5212, 0.7824, 0.8548], ["Y", 0.6981, 0.1319, 0.0311], ["Ti", 0.4324, 0.9838, 0.5168], ["Y", 0.675, 0.9067, 0.1838], ["Y", 0.6522, 0.6783, 0.959], ["Y", 0.6885, 0.7144, 0.4406], ["O", 0.2811, 0.6477, 0.1554], ["O", 0.5188, 0.3194, 0.3315], ["O", 0.5398, 0.0741, 0.1222], ["O", 0.0434, 0.7196, 0.2149], ["O", 0.0523, 0.8982, 0.9443], ["Y", 0.1207, 0.7205, 0.8212], ["Y", 0.79, 0.2178, 0.7929], ["O", 0.8759, 0.1064, 0.9291], ["Y", 0.2232, 0.0134, 0.3146], ["Y", 0.454, 0.3805, 0.8994], ["Y", 0.6813, 0.5324, 0.6816], ["O", 0.2989, 0.9701, 0.6131], ["Y", 0.4942, 0.1213, 0.308], ["N", 0.7542, 0.3025, 0.4362], ["Y", 0.5237, 0.0968, 0.7742], ["Y", 0.1786, 0.2795, 0.8559], ["O", 0.0264, 0.588, 0.7211], ["Y", 0.5751, 0.2859, 0.525], ["O", 0.2827, 0.4569, 0.4], ["N", 0.2818, 0.642, 0.6434], ["Y", 0.1555, 0.8122, 0.087], ["O", 0.3092, 0.7036, 0.3989], ["O", 0.682, 0.9952, 0.8443], ["N", 0.7486, 0.3045, 0.1463], ["O", 0.1479, 0.4396, 0.1984], ["Y", 0.4234, 0.5793, 0.4976], ["Y", 0.2085, 0.795, 0.5495], ["O", 0.5523, 0.611, 0.3443], ["N", 0.8004, 0.5802, 0.5199], ["N", 0.2881, 0.7783, 0.9145], ["Y", 0.9194, 0.5146, 0.8605], ["Y", 0.042, 0.0339, 0.5782], ["Y", 0.8968, 0.3159, 0.5653], ["O", 0.6683, 0.0502, 0.354], ["O", 0.3266, 0.3226, 0.0335], ["Y", 0.1695, 0.6062, 0.3108], ["Y", 0.3992, 0.6418, 0.7952], ["N", 0.4242, 0.9307, 0.3591], ["N", 0.0001, 0.2264, 0.2171], ["O", 0.2984, 0.5005, 0.874], ["O", 0.1731, 0.1228, 0.9664], ["N", 0.4372, 0.1422, 0.5052], ["O", 0.5602, 0.5362, 0.8476], ["O", 0.8858, 0.1405, 0.6367], ["O", 0.1501, 0.1568, 0.461], ["Y", 0.151, 0.5057, 0.5916], ["N", 0.7853, 0.7121, 0.7928], ["Y", 0.4261, 0.745, 0.2487], ["Ti", 0.4185, 0.8577, 0.9821], ["O", 0.7771, 0.8496, 0.5629], ["Y", 0.0113, 0.0787, 0.0749], ["N", 0.0628, 0.8587, 0.6932], ["Y", 0.9706, 0.8742, 0.3274], ["O", 0.3155, 0.9337, 0.113], ["O", 0.8153, 0.0317, 0.1447], ["O", 0.7824, 0.7889, 0.2876], ["Y", 0.8582, 0.8993, 0.8992], ["O", 0.5656, 0.6887, 0.5994], ["O", 0.0459, 0.3945, 0.9558], ["Y", 0.2, 0.9794, 0.8269], ["O", 0.3086, 0.1923, 0.245], ["O", 0.0471, 0.6434, 0.9803], ["O", 0.3983, 0.0039, 0.8985], ["N", 0.7873, 0.5203, 0.0173], ["Y", 0.3443, 0.1215, 0.0566], ["O", 0.1404, 0.1247, 0.7287], ["N", 0.531, 0.7912, 0.0907], ["Ti", 0.6771, 0.3967, 0.0369], ["O", 0.5244, 0.4513, 0.599], ["O", 0.561, 0.9651, 0.6166], ["Y", 0.8319, 0.1608, 0.2995], ["O", 0.0244, 0.4091, 0.4617], ["O", 0.6493, 0.1806, 0.6617], ["N", 0.6303, 0.2737, 0.9211], ["Y", 0.8766, 0.6653, 0.1435], ["O", 0.1222, 0.9129, 0.4346], ["O", 0.3754, 0.2339, 0.7875], ["Y", 0.7388, 0.037, 0.5341], ["O", 0.9036, 0.0364, 0.4266]]}, "run_times": ["r²SCAN and HSE06 on the channel in our DFT code, 2 runs (3 to 12 atoms): 24 to 45 s each on 16 vCPUs (AMD EPYC, Intel Xeon).", "melt, quench and vibrations of the glass with PET-MAD, 6 runs (101 atoms): 1,977 to 2,449 s each on 4 vCPUs (AMD EPYC).", "r²SCAN relaxation of the glass in our DFT code, 6 runs (101 atoms): 224 to 475 s each on 16 vCPUs (AMD EPYC, Intel Xeon).", "levels of the glass in our DFT code, once with HSE06 and twice with dielectric-dependent PBE0, 6 runs (101 atoms): 258 to 420 s each on 16 vCPUs (AMD EPYC).", "melt and quench of the film with PET-MAD, 16 runs (129 atoms): 1,129 to 3,115 s each on 4 vCPUs (AMD EPYC, Intel Xeon).", "relaxation of the sheet on the film with PET-MAD and D3, 16 runs (165 atoms): 224 to 1,116 s each on 4 vCPUs (AMD EPYC, Intel Xeon).", "r²SCAN+rVV10 relaxation of the stack in our DFT code, 16 runs (165 atoms): 97 to 572 s each on 16 vCPUs (AMD EPYC, Intel Xeon)."]}